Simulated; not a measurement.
{"material": "amorphous Ta₀.₇Al₀.₃O₂.₂ on GaN", "family": "amorphous insulators on GaN and silicon carbide", "design": {"channel": "GaN", "host": "Ta", "guest": "Al", "share": 0.3, "nitrogen": 0}, "what": "one cell of amorphous Ta₀.₇Al₀.₃O₂.₂", "formula": "Al9Ta21O66", "method": "Quenched from the melt with the learned potential PET-MAD, which also gave the vibrations, and relaxed with its cell in r²SCAN (our DFT code). The gap with vibrations is from one snapshot, so its difference from the gap at rest is noisy. A gap is at Γ. It passes over one filled level for every 20 anions, and up to as many empty ones that are spread over fewer than ten atoms. The optical permittivity is from r²SCAN in VASP.", "check_against_measurements": {"summary": "Barriers for holes were compared with 18 photoemission values from three groups, mostly of simple oxides on GaN. A change of insulator within one group's values was 0.63 eV off, against 1.03 eV for predicting no change, but among the metal oxides alone it was hardly better than predicting no change. Barriers for electrons failed the same check (1.6 eV off, no better than no change), and oxynitrides, the interface's own dipole and the other properties are unchecked.", "properties": {"barrier for holes": {"bar": "missed, with an error in a change of 0.63 eV, where 0.5 was allowed and predicting no change gives 1.03", "least_change_taken_as_resolved": "0.65 eV"}}, "failed": {"barrier for electrons": "an error in a change of 1.63 eV, against a bar of 0.50 and 1.60 for predicting no change"}}, "known_limit": "Against 12 measured cases on GaN and SiC, ten of this method's conduction edges were within about 0.8 eV, as often high as low. MgO's was about 3 eV too low, and that of an oxide of Al and Ti 1.5 eV too high. So a change in the barrier for electrons between insulators was no better than predicting none.", "caveats": ["By our own rule, a cell is partly crystallised if its cations' strongest Bragg peak is over half a perfect crystal's. Glassy ones have 0.15 to 0.4 of it, and some lie between.", "The hybrid's gaps of these glasses can miss those of real films by about 2 eV either way. Silica's is 9.9 eV against a measured 8.9 (Afanas'ev and Stesmans, 2000), and MgO's barriers on GaN are 2.3 eV for holes and 0.1 for electrons, against a measured 1.2 and 2.8 (Supardan and colleagues, 2019)."], "quench_ps": 14.4, "partly_crystallised": false, "density_g_cm3": 6.211, "optical_permittivity_zz": 3.454, "gap_ev": {"r2scan": 3.989, "hse06": 5.06, "dielectric_dependent_pbe0": 6.199, "dielectric_dependent_pbe0_with_vibrations": 6.09}, "cations": {"Al": {"anions_around": 4.556, "median_bond_angstrom": 1.814}, "Ta": {"anions_around": 6.0, "median_bond_angstrom": 1.996}}, "largest_force_left_ev_angstrom": 0.059, "structure_from_learned_potential": {"lattice_angstrom": [[11.335, 0.0, 0.0], [0.0, 11.335, 0.0], [0.0, 0.0, 11.335]], "sites_fractional": [["O", 0.3226, 0.3097, 0.546], ["O", 0.0067, 0.4484, 0.9003], ["Al", 0.5573, 0.8337, 0.3481], ["Al", 0.9084, 0.9157, 0.9793], ["O", 0.2224, 0.8414, 0.5362], ["O", 0.6851, 0.077, 0.1972], ["O", 0.306, 0.1019, 0.4359], ["O", 0.8508, 0.2237, 0.8353], ["Ta", 0.667, 0.1756, 0.6047], ["Al", 0.8476, 0.6945, 0.4024], ["O", 0.1344, 0.1062, 0.5693], ["Ta", 0.2509, 0.8012, 0.3793], ["O", 0.8774, 0.4146, 0.3454], ["Al", 0.2326, 0.5091, 0.3279], ["O", 0.3459, 0.807, 0.9103], ["O", 0.8651, 0.7314, 0.7362], ["Ta", 0.1473, 0.4932, 0.8214], ["O", 0.6528, 0.9671, 0.9426], ["O", 0.1869, 0.3559, 0.7325], ["O", 0.9493, 0.0104, 0.4376], ["Ta", 0.7541, 0.0773, 0.8636], ["O", 0.2021, 0.653, 0.8745], ["O", 0.6223, 0.443, 0.4178], ["Ta", 0.8935, 0.5886, 0.6611], ["Ta", 0.1896, 0.7928, 0.9999], ["O", 0.8583, 0.9407, 0.8332], ["Al", 0.3903, 0.9822, 0.0938], ["O", 0.4035, 0.8115, 0.3219], ["O", 0.8117, 0.8307, 0.0704], ["O", 0.814, 0.8094, 0.5068], ["O", 0.1503, 0.2183, 0.2976], ["O", 0.554, 0.9831, 0.3925], ["Al", 0.7331, 0.4596, 0.3137], ["Ta", 0.4516, 0.1108, 0.3625], ["Ta", 0.5782, 0.7153, 0.6335], ["O", 0.9, 0.1999, 0.2587], ["O", 0.7467, 0.6142, 0.305], ["Ta", 0.0895, 0.9604, 0.5101], ["O", 0.8809, 0.5996, 0.1005], ["O", 0.5056, 0.3729, 0.8231], ["Ta", 0.0177, 0.3464, 0.3061], ["Ta", 0.8591, 0.3716, 0.9066], ["Ta", 0.3835, 0.6672, 0.8327], ["Ta", 0.6726, 0.9359, 0.109], ["O", 0.428, 0.0759, 0.9749], ["O", 0.6089, 0.1416, 0.7827], ["O", 0.9367, 0.7271, 0.2783], ["O", 0.2601, 0.9015, 0.0993], ["O", 0.3742, 0.2103, 0.7905], ["O", 0.1402, 0.9173, 0.3448], ["O", 0.6964, 0.5861, 0.6352], ["O", 0.3707, 0.5113, 0.4103], ["O", 0.8356, 0.4563, 0.7436], ["O", 0.8467, 0.0578, 0.0224], ["Ta", 0.4725, 0.3958, 0.454], ["Al", 0.0118, 0.6201, 0.1796], ["O", 0.1869, 0.6551, 0.3499], ["O", 0.2301, 0.4193, 0.9617], ["Ta", 0.3624, 0.4457, 0.0496], ["O", 0.6807, 0.8164, 0.2428], ["O", 0.1344, 0.6848, 0.107], ["O", 0.0058, 0.253, 0.4603], ["O", 0.5164, 0.895, 0.1141], ["O", 0.0772, 0.4838, 0.2285], ["O", 0.6694, 0.2005, 0.9886], ["O", 0.0526, 0.5643, 0.6998], ["O", 0.7608, 0.1762, 0.4716], ["O", 0.6977, 0.3437, 0.2087], ["O", 0.705, 0.4401, 0.9102], ["O", 0.6855, 0.3273, 0.6573], ["O", 0.8844, 0.3147, 0.0597], ["O", 0.5718, 0.7409, 0.4737], ["O", 0.0535, 0.8736, 0.9618], ["O", 0.0014, 0.8955, 0.635], ["O", 0.551, 0.6104, 0.7929], ["Ta", 0.3576, 0.3533, 0.7089], ["Ta", 0.6386, 0.4624, 0.7534], ["O", 0.9092, 0.5933, 0.5007], ["O", 0.3211, 0.5188, 0.7601], ["O", 0.4605, 0.2781, 0.3338], ["Ta", 0.7689, 0.2169, 0.1403], ["O", 0.1525, 0.4023, 0.4156], ["Ta", 0.5003, 0.2039, 0.9117], ["Ta", 0.1873, 0.2286, 0.4581], ["O", 0.5236, 0.1839, 0.5309], ["Al", 0.8967, 0.1493, 0.4092], ["O", 0.3115, 0.4729, 0.1979], ["O", 0.4227, 0.5838, 0.9836], ["O", 0.4911, 0.4376, 0.6222], ["O", 0.4544, 0.3082, 0.0404], ["Al", 0.8035, 0.7081, 0.181], ["O", 0.6605, 0.8399, 0.6907], ["O", 0.7701, 0.046, 0.6722], ["O", 0.4002, 0.0762, 0.2145], ["Ta", 0.8336, 0.8804, 0.6557], ["O", 0.4184, 0.7414, 0.6831]]}, "structure_after_r2scan": {"lattice_angstrom": [[11.287, -0.048, -0.3], [-0.048, 11.131, -0.837], [-0.3, -0.837, 10.922]], "sites_fractional": [["O", 0.3268, 0.3041, 0.5295], ["O", 0.0221, 0.4527, 0.9175], ["Al", 0.6014, 0.8438, 0.4019], ["Al", 0.8708, 0.9227, 0.9833], ["O", 0.2377, 0.8758, 0.5063], ["O", 0.7016, 0.0669, 0.1974], ["O", 0.3109, 0.0837, 0.3791], ["O", 0.8463, 0.2527, 0.8642], ["Ta", 0.6627, 0.1557, 0.5915], ["Al", 0.8278, 0.6971, 0.4042], ["O", 0.1441, 0.1087, 0.537], ["Ta", 0.2768, 0.8353, 0.3421], ["O", 0.8823, 0.4338, 0.3513], ["Al", 0.2441, 0.5095, 0.3129], ["O", 0.3006, 0.8393, 0.9271], ["O", 0.8762, 0.7455, 0.7544], ["Ta", 0.1385, 0.4908, 0.8115], ["O", 0.7022, 0.9542, 0.9538], ["O", 0.1806, 0.3569, 0.6934], ["O", 0.9352, 0.0191, 0.4273], ["Ta", 0.7714, 0.103, 0.8585], ["O", 0.1869, 0.6569, 0.8946], ["O", 0.6317, 0.4346, 0.4299], ["Ta", 0.8685, 0.589, 0.679], ["Ta", 0.1583, 0.7986, 0.0236], ["O", 0.8791, 0.962, 0.8262], ["Al", 0.3928, 0.9306, 0.0503], ["O", 0.4429, 0.88, 0.3525], ["O", 0.7991, 0.8192, 0.0768], ["O", 0.7617, 0.8277, 0.4827], ["O", 0.1338, 0.2076, 0.2674], ["O", 0.6049, 0.0076, 0.4563], ["Al", 0.7296, 0.4564, 0.3184], ["Ta", 0.4701, 0.0801, 0.3532], ["Ta", 0.5683, 0.7129, 0.6566], ["O", 0.8954, 0.2007, 0.2694], ["O", 0.7293, 0.6086, 0.2905], ["Ta", 0.079, 0.9546, 0.4816], ["O", 0.8711, 0.5802, 0.0855], ["O", 0.4884, 0.3978, 0.8517], ["Ta", 0.0129, 0.3523, 0.29], ["Ta", 0.8633, 0.4192, 0.9672], ["Ta", 0.3817, 0.6857, 0.8624], ["Ta", 0.6418, 0.9123, 0.1026], ["O", 0.427, 0.044, 0.9517], ["O", 0.6101, 0.1122, 0.766], ["O", 0.9196, 0.7242, 0.2868], ["O", 0.2766, 0.8801, 0.1491], ["O", 0.3824, 0.2047, 0.7652], ["O", 0.1169, 0.9006, 0.3167], ["O", 0.6861, 0.5784, 0.6574], ["O", 0.3833, 0.4836, 0.3954], ["O", 0.82, 0.4872, 0.7984], ["O", 0.868, 0.0921, 0.0224], ["Ta", 0.4829, 0.3733, 0.4483], ["Al", 0.002, 0.6189, 0.1869], ["O", 0.2558, 0.6718, 0.3277], ["O", 0.2599, 0.3958, 0.9102], ["Ta", 0.3814, 0.4385, 0.0268], ["O", 0.6633, 0.8145, 0.2432], ["O", 0.1089, 0.6922, 0.1198], ["O", 0.018, 0.2743, 0.4593], ["O", 0.5106, 0.8247, 0.0131], ["O", 0.0786, 0.4973, 0.2318], ["O", 0.661, 0.1857, 0.9841], ["O", 0.0297, 0.5447, 0.6968], ["O", 0.7719, 0.2069, 0.4924], ["O", 0.6906, 0.3399, 0.1994], ["O", 0.6944, 0.4435, 0.9517], ["O", 0.6699, 0.3123, 0.6921], ["O", 0.9078, 0.336, 0.105], ["O", 0.5522, 0.7299, 0.4916], ["O", 0.0235, 0.882, 0.9967], ["O", 0.9908, 0.8694, 0.5925], ["O", 0.5467, 0.625, 0.8189], ["Ta", 0.3547, 0.3584, 0.7111], ["Ta", 0.6325, 0.4646, 0.7841], ["O", 0.8743, 0.6183, 0.5186], ["O", 0.3141, 0.5391, 0.7579], ["O", 0.4691, 0.2401, 0.3087], ["Ta", 0.7719, 0.2006, 0.1417], ["O", 0.1626, 0.4073, 0.3971], ["Ta", 0.4923, 0.1735, 0.8988], ["Ta", 0.1863, 0.2291, 0.4336], ["O", 0.5187, 0.2006, 0.5143], ["Al", 0.9008, 0.1664, 0.4208], ["O", 0.3034, 0.4586, 0.1672], ["O", 0.411, 0.6026, 0.0043], ["O", 0.4903, 0.4332, 0.6336], ["O", 0.454, 0.2864, 0.0367], ["Al", 0.7848, 0.7054, 0.1774], ["O", 0.6716, 0.8389, 0.7047], ["O", 0.7899, 0.0493, 0.6614], ["O", 0.4905, 0.005, 0.1796], ["Ta", 0.8372, 0.8802, 0.6541], ["O", 0.4191, 0.7615, 0.7196]]}, "run_times": ["r²SCAN and HSE06 on the channel's crystal in our DFT code (4 atoms): 11 s on 16 vCPUs (Intel Xeon).", "melt, quench and vibrations of the glass with PET-MAD, 6 runs (96 atoms): 1,826 to 2,094 s each on 4 vCPUs (AMD EPYC).", "r²SCAN relaxation of the glass in our DFT code, 6 runs (96 atoms): 164 to 780 s each on 16 vCPUs (AMD EPYC).", "levels of the glass in our DFT code, once with HSE06 and twice with dielectric-dependent PBE0, 6 runs (96 atoms): 174 to 640 s each on 16 vCPUs (AMD EPYC, Intel Xeon).", "melt and quench of the insulator on the channel with PET-MAD, 10 runs (286 atoms): 1,157 to 2,018 s each on 16 vCPUs (AMD EPYC).", "r²SCAN relaxation of the stack in our DFT code, 10 runs (376 atoms): 320 to 786 s each on 16 vCPUs (AMD EPYC, Intel Xeon)."]}